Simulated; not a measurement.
{"formula": "Ti5Si3", "space_group": "P6_3/mcm", "property": "core-level shift in X-ray photoemission", "of": {"line": "Ti 2p", "reference": "titanium, in space group 194"}, "method": {"name": "r²SCAN without spin–orbit coupling, with a core electron lifted to the Fermi level on one atom in a supercell of 96 atoms, and the valence electrons relaxed (ΔSCF). Our own script subtracts the reference crystal's result", "program": "VASP 6.6.1", "known_error": "In our tests on 43 lines of metals it missed the measured shifts by 0.3 eV on average, and Pd's and Pt's in intermetallics were about 0.6 too high."}, "notes": ["The sites of Ti are numbered as the structure lists them, and a value without a site is the mean over its atoms.", "A positive shift is a higher binding energy than the reference's. The initial-state part is from the level's depth in the ground state, and the screening part is positive where the hole is screened less well than in the reference. Satellites, vibrations and surfaces are left out.", "The level's depth is from the crystal's own cell, and the screening part from two runs of the supercell with the same settings, with the hole and without. There the hole's atom is a species of its own, and the others may have softer PAW files.", "The reference was calculated at its measured structure."], "values": {"binding_energy_from_the_fermi_level_eV": 453.7, "binding_energy_shift_eV": -0.1, "initial_state_part_eV": -0.18, "screening_part_eV": 0.08, "binding_energy_from_the_fermi_level_by_site_eV": {"Ti1": 453.26, "Ti2": 454.0}, "binding_energy_shift_by_site_eV": {"Ti1": -0.54, "Ti2": 0.2}, "initial_state_part_by_site_eV": {"Ti1": -0.68, "Ti2": 0.15}, "screening_part_by_site_eV": {"Ti1": 0.14, "Ti2": 0.04}, "counted_from": "the Fermi level", "reference_counted_from": "the Fermi level"}, "structure": {"cell": {"a": 7.445, "c": 5.112}, "sites": [["Ti", "4d", "1/3", "2/3", 0], ["Ti", "6g", 0.2506, 0, 0.25], ["Si", "6g", 0.6081, 0, 0.25]], "relaxed_in": "r²SCAN", "starting_structure": "a measured one from the Crystallography Open Database"}, "ground_state": {"method": "r²SCAN", "program": "our DFT code", "energy_above_hull_meV_per_atom": 0, "magnetic_order": "none"}, "run_times": {"this_property": ["VASP, r²SCAN ground state with its core levels, 2 runs: 37 s (2 atoms, 6,776 k-points) and 4.5 min (16 atoms, 490 k-points) on 16 vCPUs (AMD EPYC).", "VASP, r²SCAN ΔSCF core-level binding energy from a ground state and a core-hole run, 3 runs: from 8.3 min (36 atoms, 4×4×4 k-mesh) to 46 min (96 atoms, 3×3×3 k-mesh) on 16 vCPUs (AMD EPYC), summing to 91 min.", "Together these used 26 vCPU-hours.", "Its runs, timed or not, include those on its reference."]}}